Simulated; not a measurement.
{"formula": "Cu2ZnO4", "space_group": "P3m1", "property": "electric field gradients and quadrupole couplings", "method": {"name": "r²SCAN", "program": "dft", "known_error": "In our tests on 74 crystals, none a known magnet or with a U, 83 quadrupole couplings lay typically 10% from the measured ones, but small ones can be far off, and in four salts with nearly degenerate d orbitals Fe's Mössbauer splittings were mostly 1.6 to 3 times too large."}, "notes": ["The gradients are for atoms at rest. Vzz is the tensor's principal value of largest size. A coupling is the size of eQVzz/h, for the isotope's tabulated quadrupole moment Q (Stone, IAEA, INDC(NDS)-0833, 2021). A site's number counts its element's sites in the structure's order.", "The gradients are those of the magnetic state, whose order, uneven filling of the orbitals or slight distortion can give a site a gradient or an asymmetry that the structure's symmetry forbids. Where it makes a site's atoms differ, the largest is given. An NQR line leaves out the hyperfine field of that order, which would split it.", "The remaining notes are on the crystal's structure and ground state.", "Without a U, r²SCAN can turn an insulating oxide or halide with moments into a metal.", "r²SCAN can give a metal moments that are too large, or that the real one lacks, and can choose the wrong order."], "caution": "The crystal's structure or ground state is in some doubt; see the notes after the results.", "structure": {"cell": {"a": 5.836, "c": 14.409}, "sites": [["Cu", "1a", 0, 0, 0], ["Cu", "1a", 0, 0, 0.3759], ["Cu", "1b", "1/3", "2/3", 0.6665], ["Cu", "3d", 0.1666, 0.8334, 0.2105], ["Cu", "3d", 0.5006, 0.4994, 0.876], ["Cu", "3d", 0.8341, 0.1659, 0.5416], ["Zn", "1a", 0, 0, 0.7531], ["Zn", "1b", "1/3", "2/3", 0.0448], ["Zn", "1b", "1/3", "2/3", 0.4181], ["Zn", "1c", "2/3", "1/3", 0.0876], ["Zn", "1c", "2/3", "1/3", 0.3343], ["Zn", "1c", "2/3", "1/3", 0.7098], ["O", "1a", 0, 0, 0.1358], ["O", "1a", 0, 0, 0.6153], ["O", "1b", "1/3", "2/3", 0.2829], ["O", "1b", "1/3", "2/3", 0.8026], ["O", "1c", "2/3", "1/3", 0.4704], ["O", "1c", "2/3", "1/3", 0.95], ["O", "3d", 0.1519, 0.8481, 0.4623], ["O", "3d", 0.1774, 0.8226, 0.954], ["O", "3d", 0.4878, 0.5122, 0.1343], ["O", "3d", 0.5102, 0.4898, 0.6199], ["O", "3d", 0.821, 0.179, 0.7996], ["O", "3d", 0.8486, 0.1514, 0.2896]], "relaxed_in": "r²SCAN", "starting_structure": "a calculated one from the Materials Project"}, "values": {"sites": {"Cu1": {"Vzz_1e21_V_per_m2": -2.76, "asymmetry": 0.0, "Vzz_axis": "along c (towards a neighbouring O)", "isotope": "63Cu", "quadrupole_coupling_size_MHz": 14.7, "highest_NQR_line_MHz": 7.34}, "Cu2": {"Vzz_1e21_V_per_m2": -0.93, "asymmetry": 0.0, "Vzz_axis": "along c", "isotope": "63Cu", "quadrupole_coupling_size_MHz": 4.93, "highest_NQR_line_MHz": 2.47}, "Cu3": {"Vzz_1e21_V_per_m2": -2.25, "asymmetry": 0.0, "Vzz_axis": "along c (towards a neighbouring O)", "isotope": "63Cu", "quadrupole_coupling_size_MHz": 12.0, "highest_NQR_line_MHz": 5.98}, "Cu4": {"Vzz_1e21_V_per_m2": 1.61, "asymmetry": 0.29, "Vzz_axis": "towards a neighbouring O", "isotope": "63Cu", "quadrupole_coupling_size_MHz": 8.56, "highest_NQR_line_MHz": 4.34}, "Cu5": {"Vzz_1e21_V_per_m2": 2.12, "asymmetry": 0.21, "Vzz_axis": "towards a neighbouring O", "isotope": "63Cu", "quadrupole_coupling_size_MHz": 11.3, "highest_NQR_line_MHz": 5.69}, "Cu6": {"Vzz_1e21_V_per_m2": -0.82, "asymmetry": 0.48, "Vzz_axis": "at 44° to its shortest bond (to O)", "isotope": "63Cu", "quadrupole_coupling_size_MHz": 4.37, "highest_NQR_line_MHz": 2.27}, "Zn1": {"Vzz_1e21_V_per_m2": 0.66, "asymmetry": 0.0, "isotope": "67Zn", "quadrupole_coupling_size_MHz": 1.94, "highest_NQR_line_MHz": 0.581}, "Zn2": {"Vzz_1e21_V_per_m2": -0.83, "asymmetry": 0.0, "isotope": "67Zn", "quadrupole_coupling_size_MHz": 2.44, "highest_NQR_line_MHz": 0.731}, "Zn3": {"Vzz_1e21_V_per_m2": 0.25, "asymmetry": 0.0, "isotope": "67Zn", "quadrupole_coupling_size_MHz": 0.74, "highest_NQR_line_MHz": 0.222}, "Zn4": {"Vzz_1e21_V_per_m2": 0.99, "asymmetry": 0.0, "isotope": "67Zn", "quadrupole_coupling_size_MHz": 2.91, "highest_NQR_line_MHz": 0.872}, "Zn5": {"Vzz_1e21_V_per_m2": 0.3, "asymmetry": 0.0, "isotope": "67Zn", "quadrupole_coupling_size_MHz": 0.897, "highest_NQR_line_MHz": 0.269}, "Zn6": {"Vzz_1e21_V_per_m2": -0.9, "asymmetry": 0.0, "isotope": "67Zn", "quadrupole_coupling_size_MHz": 2.67, "highest_NQR_line_MHz": 0.801}, "O1": {"Vzz_1e21_V_per_m2": 0.83, "asymmetry": 0.0, "isotope": "17O", "quadrupole_coupling_size_MHz": 0.512, "highest_NQR_line_MHz": 0.154}, "O2": {"Vzz_1e21_V_per_m2": 2.03, "asymmetry": 0.0, "isotope": "17O", "quadrupole_coupling_size_MHz": 1.26, "highest_NQR_line_MHz": 0.377}, "O3": {"Vzz_1e21_V_per_m2": 1.16, "asymmetry": 0.0, "isotope": "17O", "quadrupole_coupling_size_MHz": 0.72, "highest_NQR_line_MHz": 0.216}, "O4": {"Vzz_1e21_V_per_m2": 0.42, "asymmetry": 0.0, "isotope": "17O", "quadrupole_coupling_size_MHz": 0.261, "highest_NQR_line_MHz": 0.078}, "O5": {"Vzz_1e21_V_per_m2": 1.24, "asymmetry": 0.0, "isotope": "17O", "quadrupole_coupling_size_MHz": 0.769, "highest_NQR_line_MHz": 0.231}, "O6": {"Vzz_1e21_V_per_m2": 1.48, "asymmetry": 0.0, "isotope": "17O", "quadrupole_coupling_size_MHz": 0.915, "highest_NQR_line_MHz": 0.274}, "O7": {"Vzz_1e21_V_per_m2": 1.31, "asymmetry": 0.02, "isotope": "17O", "quadrupole_coupling_size_MHz": 0.811, "highest_NQR_line_MHz": 0.243}, "O8": {"Vzz_1e21_V_per_m2": 3.89, "asymmetry": 0.39, "isotope": "17O", "quadrupole_coupling_size_MHz": 2.41, "highest_NQR_line_MHz": 0.703}, "O9": {"Vzz_1e21_V_per_m2": -4.63, "asymmetry": 0.27, "isotope": "17O", "quadrupole_coupling_size_MHz": 2.86, "highest_NQR_line_MHz": 0.847}, "O10": {"Vzz_1e21_V_per_m2": 4.08, "asymmetry": 0.28, "isotope": "17O", "quadrupole_coupling_size_MHz": 2.53, "highest_NQR_line_MHz": 0.747}, "O11": {"Vzz_1e21_V_per_m2": -4.97, "asymmetry": 0.23, "isotope": "17O", "quadrupole_coupling_size_MHz": 3.08, "highest_NQR_line_MHz": 0.914}, "O12": {"Vzz_1e21_V_per_m2": 1.22, "asymmetry": 0.13, "isotope": "17O", "quadrupole_coupling_size_MHz": 0.757, "highest_NQR_line_MHz": 0.226}}}, "ground_state": {"method": "r²SCAN", "program": "dft", "energy_above_hull_meV_per_atom": 57, "magnetic_order": "ferrimagnetic", "kind_of_order_is_decided_in_this_method": false}, "notes_on_the_results": {"notes": ["By Löwdin's projections, Cu1's d orbitals hold 9.21 electrons, and dxy + dx²−y² − (dxz + dyz)/2 − dz² is −0.05, with z along the axis of Vzz; Cu3's d orbitals hold 9.21 electrons, and dxy + dx²−y² − (dxz + dyz)/2 − dz² is −0.05, with z along the axis of Vzz; Cu5's d orbitals hold 9.03 electrons, and dxy + dx²−y² − (dxz + dyz)/2 − dz² is +0.02, with z along the axis of Vzz. These counts move charge from anions to cations, so they compare only between sites with like neighbours, and to about 0.03 electron. A positive imbalance makes Vzz more positive, but uneven p orbitals, which aren't counted, often outweigh it.", "At Zn1, Zn2, Zn3, Zn4, Zn5, Zn6, O1, O2, O3, O4, O5, O6, O7, O8, O9, O10, O11 and O12, a coarser mesh of k-points may change the gradient by up to a quarter, or by 0.04 × 10²¹ V/m² where it is small.", "The remaining notes are on the crystal's structure and ground state.", "The crystal lies 57 meV per atom above another structure of this formula, one from the Materials Project in space group Fd-3m.", "The magnetic order is undecided, since the lowest states are too close to rank with confidence."]}, "run_times": {"this_property": ["r²SCAN single point with electric field gradients, 2 runs (42 atoms, spin-polarised): 2.7 min (243 k-points) and 2.8 min (144 k-points) on 16 vCPUs.", "r²SCAN single point (42 atoms, 288 k-points, spin-polarised): 3.1 min on 16 vCPUs (AMD EPYC).", "Together these used 2.3 vCPU-hours."]}}